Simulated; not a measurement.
{"formula": "ThPu4H10", "space_group": "I4/mmm", "property": "magnetic ground state among collinear orders", "method": {"name": "r²SCAN", "program": "dft", "known_error": "On compounds of Ce, Yb and the actinides in our tests, it told rightly whether a magnet has a net moment or is an antiferromagnet in 29 of 41, and gave moments to 30 of 43 that have no magnetic order."}, "notes": ["The moments are spins alone, and a site's is that within a sphere whose radius is about 0.4 of its atom's shortest bond.", "A label such as Pu1 counts that element's sites, in the structure's order.", "The values with spin–orbit coupling rest on a further run, with no atom moved and the spins started along c. All the others leave it out. A small change in an actinide's spin doesn't show that the coupling matters little.", "A partly filled 5f shell has several states in r²SCAN, and a calculation can end in one that is up to 0.1 eV per atom above the lowest, with another gap and another ranking of the magnetic orders. In our tests, r²SCAN's volumes for metals with moments on plutonium ran from 6% too small to 10% too large.", "The moments on plutonium are the spins alone, without the orbital moment, which opposes the spin and is usually as large or larger. The real moments on plutonium, and their order, may be quite different, and in many such metals they vanish. With five 5f electrons plutonium's real moment is about 1 μB at most, and with six it is zero, so a larger spin here doesn't mean a larger real moment.", "The fillings of the 5f orbitals in these states weren't compared, so some of the difference between them may not be a coupling of the spins.", "DFT can miss strong correlation in the 5f bands of plutonium, so the real states at the Fermi level may be quite different.", "r²SCAN can give a metal moments that are too large, or that the real one lacks, and can choose the wrong order."], "caution": "Some of these results are doubtful; see the notes after them.", "values": {"magnetic_order": "antiferromagnetic", "kind_of_order_is_decided_in_this_method": true, "net_moment_μB_per_formula_unit": 0.0, "site_moments_μB": {"Pu1": [4.41, -4.41], "Pu2": [4.42, -4.42]}, "with_spin_orbit": {"sizes_of_spin_moments_μB": {"Pu": 4.21}}, "without_it_on_the_same_k_points": {"sizes_of_spin_moments_μB": {"Pu": 4.42}}, "list_of_orders_from_another_structure_or_filling": [{"order": "the ground state's order (spins opposed in half of the Pu1–Pu2 pairs at 3.79 Å, half of the Pu1–Pu1 pairs at 3.83 Å, all of the Pu1–Pu2 pairs at 5.33 Å and none of the Pu2–Pu2 pairs at 5.48 Å)", "energy_meV_per_magnetic_atom": -145}, {"order": "spins opposed in half of the Pu1–Pu2 pairs at 3.79 Å, half of the Pu1–Pu1 pairs at 3.83 Å, all of the Pu1–Pu2 pairs at 5.33 Å and all of the Pu2–Pu2 pairs at 5.48 Å", "energy_meV_per_magnetic_atom": -133}, {"order": "spins opposed in half of the Pu1–Pu2 pairs at 3.79 Å, half of the Pu1–Pu1 pairs at 3.83 Å, none of the Pu1–Pu2 pairs at 5.33 Å and all of the Pu2–Pu2 pairs at 5.48 Å", "energy_meV_per_magnetic_atom": -108}, {"order": "spins opposed in all of the Pu1–Pu2 pairs at 3.79 Å, none of the Pu1–Pu1 pairs at 3.83 Å, all of the Pu1–Pu2 pairs at 5.33 Å and all of the Pu2–Pu2 pairs at 5.48 Å", "energy_meV_per_magnetic_atom": -19.3}, {"order": "parallel spins", "energy_meV_per_magnetic_atom": 0}]}, "structure": {"cell": {"a": 3.784, "c": 26.97}, "sites": [["Th", "2a", 0, 0, 0], ["Pu", "4e", 0, 0, 0.2007], ["Pu", "4e", 0, 0, 0.3972], ["H", "4d", 0, 0.5, 0.25], ["H", "8g", 0, 0.5, 0.0516], ["H", "8g", 0, 0.5, 0.1514]], "relaxed_in": "r²SCAN", "starting_structure": "a calculated one from the Alexandria database"}, "ground_state": {"method": "r²SCAN", "program": "dft", "energy_above_hull_meV_per_atom": 0}, "notes_on_the_results": {"notes": ["By their coarse meshes of k-points, the list's energies can be several meV off.", "The runs in the list of orders had another structure, spin state or filling of the orbitals than the ground state, so their energies don't measure the coupling of its spins.", "Spins are opposed in half of the Pu1–Pu2 pairs at 3.76 Å and in half of the Pu1–Pu1 pairs at 3.78 Å.", "This is the lowest state found from 18 collinear starts. The list's distances and energies, per Pu, are from rougher runs with fewer k-points, on the structure to which parallel spins first relaxed. With the two compared states relaxed and with the full k-points, this state lies 133 meV per Pu below parallel spins. The list leaves out further states, from −107 up.", "Parallel spins gain 26 meV per Pu by a distortion that changes the crystal's symmetry, to which an opposed order led, and the comparison allows for that. Much of that gain may come from another filling of the f orbitals, and not from the atoms' moves.", "In its magnetic order, a distortion strains the crystal by up to 1.3% and shifts atoms by up to 0.06 Å, which is averaged out in the structure that is given.", "The ground state's bands, in r²SCAN, touch or overlap only slightly, and that functional can close a real gap.", "Spin–orbit coupling takes the ground state's density of states at the Fermi level from 0.10 to 0.07 per eV per atom."]}}